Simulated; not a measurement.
{"material": "amorphous In₄₂Zn₄₀Mg₁₈ oxide", "family": "amorphous oxide semiconductors", "design": {"base": "In", "second": "Zn", "second_percent": 40, "third": "Mg", "third_percent": 18, "fourth": null, "fourth_percent": 0}, "nominal_atomic_percent": {"In": 19.0, "Mg": 8.14, "O": 54.75, "Zn": 18.1}, "method": "One cell of this glass, which learned potentials quenched from the melt and DFT then relaxed. One cell's values scatter about the glass's. Springs kept the hot anions from pairing. So fast a quench leaves more disorder than a real glass has, and the composition may really crystallise or unmix. VASP then calculated the cells in r²SCAN+rVV10 at one k-point, without spin. A cell counts as relaxed if no force is over 0.15 eV/Å. A learned potential proposes how the ions follow a strain or a field, and directions in which it slides are pinned. That can leave one cell's modulus a fifth too high. The moduli are Voigt's averages, an upper bound. Neighbours are counted within 1.32 times the cation's usual distance to its three nearest anions, and their means are over the cations. The mean bond length averages each kind of bond's median. The formation energy is from the elements' crystals and molecules, whose runs had their own cutoff and k-meshes, with no correction. The electrons' responses are plain r²SCAN's. The spectrum is of independent electrons on a finer mesh, with the empty bands raised by HSE06's shift. Tauc's line is fitted where α is 30,000 to 200,000 per cm, and no gap is given where it ends well below the cells' lowest transitions. The index is at 633 nm, from ε∞ in a finite field, with that spectrum's dispersion.", "check_against_measurements": {"summary": "Against measurements on dense films and bulk glasses of oxides and oxynitrides, this method's mean error, and its root-mean-square error in a change, were: density 1% low and 5% (45 cases); Young's modulus 18% low and 21% (29 cases); index 1% high and 3% (34 cases); dielectric constant κ 3% low and 37% (76 cases); Tauc gap 13% low and 23% (31 cases, and 1 with no value). Over amorphous materials of all sorts, they were 1% high and 2% for 50 bond lengths, and 1% high and 13% for 53 coordination numbers. No formation energy or thermal conductivity was compared.", "properties": {"density": {"bar": "met", "least_change_taken_as_resolved": "12%"}, "Young's modulus": {"bar": "missed, with an error in a change of 21% (23% among films), against a bar of 11% and 64% for predicting no change", "least_change_taken_as_resolved": "26%"}, "refractive index": {"bar": "missed, with an error in a change of 4.1% among films, against a bar of 3.5% and 19% for predicting no change", "least_change_taken_as_resolved": "7%"}, "dielectric constant κ": {"bar": "missed, with an error in a change of 37% (45% among films), against a bar of 15% and 90% for predicting no change", "least_change_taken_as_resolved": "57%"}, "mean bond length": {"bar": "missed, with an error in a change of 2.7% among films, against a bar of 2% and 22% for predicting no change", "least_change_taken_as_resolved": "4%"}, "mean coordination number": {"bar": "missed, with an error in a change of 13% (15% among films), against a bar of 10% and 69% for predicting no change", "least_change_taken_as_resolved": "17%"}}}, "atoms_in_the_cell": {"In": 20, "Mg": 8, "O": 56, "Zn": 18}, "density_g_per_cm3": 5.93, "youngs_modulus_gpa": 113.063, "mean_coordination": 4.848, "mean_bond_length_angstrom": 2.073, "formation_energy_ev_per_atom": -1.862, "bulk_modulus_gpa": 119.086, "shear_modulus_gpa": 42.132, "failures": [], "structure_from_the_learned_potential": {"cubic_cell_side_angstrom": 10.87, "positions_angstrom": {"In": [[5.047, 3.291, 9.358], [3.206, 8.184, 8.291], [10.232, 10.157, 10.67], [1.925, 1.123, 0.457], [6.24, 0.92, 4.046], [5.579, 3.552, 1.964], [4.664, 6.579, 0.161], [7.218, 10.072, 1.648], [9.573, 7.979, 4.096], [1.988, 2.16, 8.534], [8.348, 2.397, 0.67], [3.587, 9.519, 2.588], [6.038, 8.473, 4.544], [0.661, 2.616, 5.727], [8.866, 3.668, 4.103], [2.949, 10.421, 5.701], [8.788, 9.067, 7.512], [4.341, 10.473, 9.986], [7.016, 3.249, 6.784], [7.911, 5.508, 9.88]], "Mg": [[0.036, 2.122, 2.537], [5.136, 5.778, 7.532], [9.05, 0.424, 5.124], [2.396, 7.455, 5.442], [1.602, 7.446, 0.843], [2.384, 5.345, 8.728], [9.285, 7.716, 1.183], [3.228, 4.718, 5.844]], "O": [[9.151, 7.556, 6.125], [5.181, 4.18, 5.969], [0.56, 7.191, 4.711], [9.305, 6.332, 2.662], [7.059, 4.388, 3.145], [9.079, 3.791, 10.071], [0.165, 8.728, 1.312], [6.126, 1.84, 8.111], [6.042, 6.981, 6.159], [10.765, 4.492, 4.907], [1.163, 5.666, 1.69], [0.004, 2.832, 7.72], [9.682, 0.082, 7.014], [1.871, 2.609, 1.923], [6.133, 10.818, 10.847], [9.816, 6.386, 10.668], [8.907, 0.959, 10.053], [2.979, 10.239, 0.687], [2.031, 7.175, 9.772], [3.781, 8.736, 4.655], [8.048, 4.79, 5.774], [6.424, 3.19, 0.128], [8.363, 9.113, 0.163], [4.059, 10.125, 7.923], [1.858, 8.902, 6.789], [3.296, 3.521, 7.658], [3.423, 7.629, 1.634], [5.684, 6.701, 3.428], [5.554, 10.018, 2.965], [1.575, 3.868, 9.943], [7.694, 1.131, 2.309], [7.804, 8.425, 2.912], [4.723, 0.752, 5.645], [10.233, 1.88, 4.329], [0.852, 0.596, 9.499], [3.587, 1.703, 9.954], [10.078, 9.946, 4.164], [3.245, 6.388, 7.105], [10.474, 9.022, 8.862], [7.934, 7.237, 8.621], [6.758, 6.468, 0.488], [0.375, 5.716, 7.957], [0.039, 0.598, 1.355], [2.792, 5.816, 4.379], [4.302, 5.289, 9.429], [4.795, 2.069, 3.073], [2.588, 2.992, 5.021], [6.653, 4.665, 8.331], [2.244, 0.011, 3.583], [4.064, 4.883, 1.44], [7.072, 9.901, 8.292], [7.674, 2.045, 5.189], [1.709, 0.923, 6.738], [7.081, 10.149, 5.383], [9.602, 3.447, 2.026], [4.883, 8.255, 9.758]], "Zn": [[0.976, 5.6, 3.627], [9.887, 1.391, 8.469], [7.316, 6.345, 2.395], [6.886, 8.514, 9.748], [0.449, 10.136, 2.787], [0.051, 7.174, 9.217], [4.117, 2.427, 6.224], [7.757, 6.395, 6.866], [2.935, 1.936, 3.435], [0.654, 10.242, 7.581], [2.243, 4.262, 0.879], [6.206, 5.356, 4.778], [10.628, 6.067, 6.175], [7.125, 0.673, 9.363], [10.188, 5.127, 1.269], [5.844, 10.653, 6.988], [3.872, 6.234, 2.947], [10.656, 4.25, 9.124]]}}, "structure_relaxed_by_dft": {"cubic_cell_side_angstrom": 10.852, "positions_angstrom": {"In": [[5.029, 3.296, 9.337], [3.185, 8.172, 8.289], [10.212, 10.134, 10.647], [1.92, 1.12, 0.455], [6.236, 0.916, 4.043], [5.572, 3.53, 1.952], [4.652, 6.573, 0.168], [7.215, 10.064, 1.642], [9.569, 7.966, 4.08], [1.982, 2.153, 8.518], [8.335, 2.397, 0.652], [3.59, 9.509, 2.588], [6.038, 8.456, 4.537], [0.658, 2.608, 5.717], [8.851, 3.668, 4.086], [2.935, 10.4, 5.69], [8.757, 9.058, 7.484], [4.339, 10.457, 9.978], [7.009, 3.243, 6.777], [7.886, 5.482, 9.856]], "Mg": [[0.03, 2.118, 2.526], [5.129, 5.789, 7.524], [9.036, 0.428, 5.121], [2.403, 7.445, 5.438], [1.609, 7.448, 0.85], [2.373, 5.344, 8.723], [9.256, 7.695, 1.179], [3.219, 4.701, 5.856]], "O": [[9.146, 7.549, 6.104], [5.17, 4.168, 5.965], [0.579, 7.194, 4.687], [9.291, 6.306, 2.666], [7.049, 4.37, 3.132], [9.022, 3.741, 9.975], [0.155, 8.703, 1.311], [6.102, 1.838, 8.095], [6.032, 6.98, 6.152], [10.75, 4.487, 4.895], [1.184, 5.672, 1.689], [0.01, 2.835, 7.706], [9.659, 0.09, 7.009], [1.863, 2.608, 1.919], [6.111, 10.834, 0.007], [9.779, 6.345, 10.654], [8.886, 0.942, 10.044], [2.97, 10.219, 0.692], [2.02, 7.167, 9.767], [3.784, 8.721, 4.651], [8.032, 4.781, 5.754], [6.418, 3.205, 0.113], [8.346, 9.093, 0.158], [4.042, 10.107, 7.915], [1.846, 8.884, 6.778], [3.288, 3.52, 7.648], [3.426, 7.622, 1.636], [5.675, 6.692, 3.418], [5.559, 9.995, 2.962], [1.571, 3.861, 9.93], [7.69, 1.146, 2.307], [7.805, 8.409, 2.893], [4.713, 0.737, 5.624], [10.211, 1.88, 4.317], [0.855, 0.58, 9.477], [3.582, 1.705, 9.942], [10.055, 9.936, 4.156], [3.238, 6.38, 7.1], [10.437, 9.002, 8.846], [7.943, 7.214, 8.602], [6.75, 6.462, 0.481], [0.39, 5.709, 7.942], [0.033, 0.597, 1.345], [2.796, 5.8, 4.391], [4.29, 5.292, 9.415], [4.791, 2.047, 3.055], [2.582, 2.99, 5.019], [6.631, 4.665, 8.312], [2.239, 0.008, 3.579], [4.068, 4.874, 1.436], [7.045, 9.877, 8.289], [7.661, 2.045, 5.179], [1.712, 0.923, 6.723], [7.088, 10.125, 5.383], [9.589, 3.443, 1.998], [4.872, 8.244, 9.75]], "Zn": [[0.989, 5.579, 3.622], [9.852, 1.408, 8.46], [7.306, 6.326, 2.394], [6.878, 8.476, 9.733], [0.453, 10.119, 2.782], [0.03, 7.157, 9.209], [4.112, 2.409, 6.216], [7.753, 6.38, 6.847], [2.932, 1.944, 3.43], [0.648, 10.222, 7.578], [2.249, 4.255, 0.879], [6.187, 5.339, 4.762], [10.621, 6.067, 6.159], [7.103, 0.673, 9.347], [10.194, 5.126, 1.287], [5.827, 10.626, 6.977], [3.86, 6.216, 2.95], [10.633, 4.25, 9.116]]}}, "run_times": ["melt and quench on the learned potential PET-MAD-S 1.6 (with VASP's single points, to correct its pressure), 6 runs (97 to 102 atoms): 2,245 to 3,310 s each on 16 vCPUs (AMD EPYC, Intel Xeon).", "r²SCAN+rVV10 relaxation in VASP, 6 runs (97 to 102 atoms): 856 to 3,616 s each on 16 vCPUs (AMD EPYC, Intel Xeon).", "r²SCAN response to a field in VASP, 4 runs (97 to 102 atoms): 2,806 to 3,099 s each on 16 vCPUs (AMD EPYC).", "r²SCAN+rVV10 force constants in VASP, 4 runs (97 to 102 atoms): 1,356 to 2,232 s each on 16 vCPUs (AMD EPYC, Intel Xeon).", "r²SCAN+rVV10 elastic constants in VASP, 6 runs (97 to 102 atoms): 2,051 to 2,977 s each on 16 vCPUs (AMD EPYC, Intel Xeon).", "HSE06 levels in VASP, 4 runs (97 to 102 atoms): 222 to 386 s each on 16 vCPUs (AMD EPYC, Intel Xeon).", "r²SCAN optical spectrum in VASP, 4 runs (97 to 102 atoms): 1,161 to 2,383 s each on 16 vCPUs (AMD EPYC, Intel Xeon).", "r²SCAN response to a field in VASP (again, by damped steps, as the Born charges had missed their sum rule) (102 atoms): 5,666 s on 16 vCPUs (AMD EPYC)."]}